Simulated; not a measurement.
{"material": "HfO2 with C on 3.12% of the anion sites and compensating vacancies on 3.12% of the O sites, stress-free", "wanted": "its permittivity, stiffness and piezoelectric constants", "series": ["Fluorite oxides with 2 C on anion sites and 2 anion vacancies, in a cell of 32 formula units, stress-free: the host changes", "HfO2 with n C on anion sites and n anion vacancies, in a cell of 32 formula units, stress-free: the number n changes"], "method": "Plane-wave PAW DFT in our DFT code, at 0 K, in a neutral periodic cell of 32 formula units, Hf32C2O60, with a smooth cutoff centred at 570 eV (510 in HSE06). Structures were searched with the learned potential PET-MAD, and relaxed on the forces of r²SCAN+rVV10. Vacancies and guest anions are on the lowest sites that a search of each stress-free phase found. The search for the tetragonal phase leans against forms in which Hf and Zr lose their eighth bond, so such a form can lie lower. The cell's edges are relaxed and its angles held, but for the monoclinic one. Values in r²SCAN, PBEsol, LDA and HSE06 are each relaxed again in that functional, on its own lattice. Gaps are between the last filled and the first empty level on four k-points that include Γ, after a search for lower electronic states. Optical permittivities and Born charges are by perturbation theory, on k-points that our DFT code refines. The ions' harmonic response, the stiffness and the Berry phases are by finite differences on the k-point (¼, ¼, ¼), and in HSE06 on those four points.", "definitions": "Permittivities are relative and at fixed strain, stiffnesses are at fixed field, and piezoelectric constants are the proper ones. All are those of one domain, with no part from moving walls, hopping defects or a change of phase. Axes 1, 2 and 3 are x, y and z, which lie along or near each cell's a, b and c. In the polar phase a is the long axis, and c points along the polarisation as counted from the fluorite structure. The tetragonal phase has a cell like the fluorite's, and its fourfold axis is that of its largest shift, which is usually a. d33f is along c, with the plane across it clamped. A mean is a third of the trace. The effective polar frequency is that at which one vibration with all the Born charges' strength would give the ions' part of the permittivity. The shifts are means along axis 3, for a field or a strain along it, and linearity is tested only there. Coordinations are Hoppe's effective ones.", "known_errors": ["Mean errors of r²SCAN+rVV10 against measurements at room temperature, with marks that were set beforehand: monoclinic and polar fluorites' static permittivity, 17% on 4 values (mark 25%); bulk yttria-stabilised zirconia's static permittivity, 21% on 4 values (mark 20%) and 44% on 1 change with doping, which misses; doped tetragonal and cubic films' static permittivity, 41% on 6 values (mark 25%), which misses; yttria-stabilised zirconia's optical permittivity, 9% on 1 value (mark 10%).", "For HfO2 and its alloys alone, the sizes were off by these amounts: static permittivity −31 to +145% (8 values).", "For ZrO2 and its alloys alone, the sizes were off by these amounts: static permittivity −11 to +27% (6 values); optical permittivity +9% (1 value).", "Laboratories differ by up to about half on these permittivities. Stiffnesses, piezoelectric constants, strained films and uncompensated vacancies weren't checked against measurements.", "Against denser k-meshes, in one or two doped cells, the semilocal permittivities, stiffnesses and e33 moved by 0.2% at most, and the shears' e by under 2%, but the one k-point splits tetragonal HfO2's two equal principal values by up to 6%.", "In 16 polar cells VASP, along our DFT code's patterns of shifts, differed on average by 2.9% in the ions' part of ε33, 3.7% in e33 and 0.6% in C33.", "In 3 doped hafnias, the standard deviation between two or three quasi-random arrangements was 0 to 2% in the monoclinic phase's mean static permittivity, 1 to 5% in the polar one's, 18 to 39% in the tetragonal one's and 7 to 43% in e33.", "In 5 doped zirconias, the standard deviation between two or three quasi-random arrangements was 0 to 1% in the monoclinic phase's mean static permittivity, 1 to 10% in the polar one's, 2 to 7% in the tetragonal one's and 3 to 32% in e33."], "doubts": ["Some of these results are doubtful; see the notes after them."], "phases": {"polar orthorhombic (Pca2₁)": {"mean_static_permittivity": {"r²SCAN+rVV10": 22.5, "r²SCAN": 23.2, "PBEsol": 24.0, "LDA": 22.9, "HSE06": 22.3}, "static_permittivity_11_22_33": {"r²SCAN+rVV10": [19.6, 24.1, 23.8], "r²SCAN": [20.1, 25.1, 24.5], "PBEsol": [20.9, 26.3, 24.8], "LDA": [20.0, 25.1, 23.6], "HSE06": [19.3, 23.9, 23.7]}, "mean_optical_permittivity": {"r²SCAN+rVV10": 5.31, "r²SCAN": 5.28, "PBEsol": 5.88, "LDA": 5.97, "HSE06": 4.9}, "e33_C_per_m2": {"r²SCAN+rVV10": -1.28, "r²SCAN": -1.13, "PBEsol": -1.25, "LDA": -1.43, "HSE06": -1.14}, "e31_C_per_m2": {"r²SCAN+rVV10": -1.35, "r²SCAN": -1.56, "PBEsol": -1.28, "LDA": -1.05, "HSE06": -1.6}, "e32_C_per_m2": {"r²SCAN+rVV10": -1.16, "r²SCAN": -1.12, "PBEsol": -1.15, "LDA": -1.15, "HSE06": -1.05}, "e15_C_per_m2": {"r²SCAN+rVV10": -0.04, "r²SCAN": -0.09, "PBEsol": -0.01, "LDA": 0.05, "HSE06": -0.11}, "e24_C_per_m2": {"r²SCAN+rVV10": 0.69, "r²SCAN": 0.7, "PBEsol": 0.72, "LDA": 0.73, "HSE06": 0.63}, "d33_pm_per_V": {"r²SCAN+rVV10": -2.1, "r²SCAN": -1.5, "PBEsol": -2.1, "LDA": -2.7, "HSE06": -1.6}, "d31_pm_per_V": {"r²SCAN+rVV10": -2.2, "r²SCAN": -3.1, "PBEsol": -2.0, "LDA": -1.0, "HSE06": -3.4}, "d32_pm_per_V": {"r²SCAN+rVV10": -1.3, "r²SCAN": -1.1, "PBEsol": -1.5, "LDA": -1.5, "HSE06": -0.8}, "d15_pm_per_V": {"r²SCAN+rVV10": -0.4, "r²SCAN": -1.0, "PBEsol": -0.1, "LDA": 0.5, "HSE06": -1.3}, "d24_pm_per_V": {"r²SCAN+rVV10": 7.8, "r²SCAN": 8.2, "PBEsol": 8.8, "LDA": 8.5, "HSE06": 7.1}, "d33f_pm_per_V": {"r²SCAN+rVV10": -3.19, "r²SCAN": -2.77, "PBEsol": -3.28, "LDA": -3.62, "HSE06": -2.75}, "C11_C22_C33_GPa": {"r²SCAN+rVV10": [404, 400, 398], "r²SCAN": [386, 398, 400], "PBEsol": [386, 380, 378], "LDA": [419, 398, 391], "HSE06": [381, 404, 406]}, "C23_C13_C12_GPa": {"r²SCAN+rVV10": [134, 123, 160], "r²SCAN": [132, 115, 151], "PBEsol": [130, 122, 155], "LDA": [139, 137, 172], "HSE06": [132, 111, 148]}, "C44_C55_C66_GPa": {"r²SCAN+rVV10": [90, 91, 128], "r²SCAN": [88, 85, 123], "PBEsol": [83, 84, 120], "LDA": [87, 93, 129], "HSE06": [91, 84, 123]}, "Hill_bulk_and_shear_moduli_GPa": {"r²SCAN+rVV10": [226, 112], "r²SCAN": [220, 109], "PBEsol": [217, 105], "LDA": [233, 111], "HSE06": [219, 110]}, "gap_eV": {"r²SCAN+rVV10": 1.19, "r²SCAN": 1.22, "PBEsol": 0.87, "LDA": 0.8, "HSE06": 1.79}, "lattice_constants_A": {"r²SCAN+rVV10": [5.225, 4.987, 5.076], "r²SCAN": [5.24, 5.0, 5.091], "PBEsol": [5.221, 4.987, 5.072], "LDA": [5.176, 4.947, 5.027], "HSE06": [5.238, 5.004, 5.094]}, "what_explains_them_in_r²SCAN+rVV10": {"volume_per_cation_site_A3": 33.07, "density_g_per_cm3": 10.508, "by_element": {"Hf": {"coordination": 6.6, "bond_A": 2.133, "bader_charge_e": 2.66, "mean_born_charge_e": 5.13, "shift_against_O_pm_per_MV_per_cm": 0.72, "shift_against_O_pm_per_percent_of_strain": -0.93}, "O": {"coordination": 3.4, "bond_A": 2.13, "bader_charge_e": -1.37, "mean_born_charge_e": -2.66}, "C": {"coordination": 3.4, "bond_A": 2.222, "bader_charge_e": -1.48, "mean_born_charge_e": -2.1, "shift_against_O_pm_per_MV_per_cm": -0.16, "shift_against_O_pm_per_percent_of_strain": -0.24}}, "largest_shear_stress_that_the_held_shape_leaves_GPa": 0.6, "anions'_mean_polar_shift_A": 0.28, "vacancies'_and_guest_anions'_sites": [{"what": "C", "bonded_sites": ["Hf", "Hf", "Hf", "Hf"], "nearest_vacancy_A": 2.8}, {"what": "anion vacancy", "bonded_sites": ["Hf", "Hf", "Hf"], "nearest_vacancy_A": 3.0}, {"what": "C", "bonded_sites": ["Hf", "Hf", "Hf"], "nearest_vacancy_A": 2.7}, {"what": "anion vacancy", "bonded_sites": ["Hf", "Hf", "Hf"], "nearest_vacancy_A": 3.0}], "effective_polar_frequency_per_cm": 306, "ions'_part_of_the_permittivity_33": {"linear": 18.4, "between fields of ±1 MV/cm": 18.4}, "with_the_ions_clamped": {"e33_C_per_m2": 0.59, "C33_GPa": 447}, "ions'_part_of_e33_C_per_m2": {"linear": -1.87, "between strains of ±0.5%": -1.88}}, "second_code": {"method": "VASP 6.6.1, in r²SCAN+rVV10 at 600 eV on a shifted 2×2×2 k-mesh, from its own forces, stresses and Berry phases at our DFT code's structure, with the ions free only along our DFT code's patterns of shifts", "ions'_part_of_the_permittivity_33": {"our DFT code": 18.43, "VASP": 17.89}, "e33_C_per_m2": {"our DFT code": -1.28, "VASP": -1.32}, "C33_GPa": {"our DFT code": 398, "VASP": 402}}}, "tetragonal (P4₂/nmc)": {"mean_static_permittivity": {"r²SCAN+rVV10": 37.7, "r²SCAN": 38.6, "PBEsol": 44.2, "LDA": 55.4, "HSE06": 40.9}, "static_permittivity's_principal_values": {"r²SCAN+rVV10": [21.5, 39.3, 52.3], "r²SCAN": [21.8, 42.2, 51.8], "PBEsol": [23.2, 45.7, 63.6], "LDA": [22.9, 42.5, 100.9], "HSE06": [21.9, 45.5, 55.4]}, "mean_optical_permittivity": {"r²SCAN+rVV10": 4.99, "r²SCAN": 4.97, "PBEsol": 5.44, "LDA": 5.47, "HSE06": 4.66}, "Hill_bulk_and_shear_moduli_GPa": {"r²SCAN+rVV10": [224, 76]}, "gap_eV": {"r²SCAN+rVV10": 2.91, "r²SCAN": 2.94, "PBEsol": 2.53, "LDA": 2.47, "HSE06": 3.66}, "lattice_constants_A": {"r²SCAN+rVV10": [5.066, 5.08, 5.14], "r²SCAN": [5.077, 5.092, 5.16], "PBEsol": [5.064, 5.078, 5.134], "LDA": [5.023, 5.036, 5.081], "HSE06": [5.078, 5.093, 5.155]}, "share_of_Hf_and_Zr_with_eight_bonds_of_those_that_vacancies_allow": {"r²SCAN+rVV10": 0.5, "r²SCAN": 0.5, "PBEsol": 0.5, "LDA": 0.54, "HSE06": 0.5}, "what_explains_them_in_r²SCAN+rVV10": {"volume_per_cation_site_A3": 33.07, "density_g_per_cm3": 10.505, "by_element": {"Hf": {"coordination": 6.6, "bond_A": 2.139, "bader_charge_e": 2.7, "mean_born_charge_e": 5.19, "shift_against_O_pm_per_MV_per_cm": 0.65}, "O": {"coordination": 3.4, "bond_A": 2.138, "bader_charge_e": -1.37, "mean_born_charge_e": -2.65}, "C": {"coordination": 4.0, "bond_A": 2.186, "bader_charge_e": -2.08, "mean_born_charge_e": -3.45, "shift_against_O_pm_per_MV_per_cm": 0.05}}, "largest_shear_stress_that_the_held_shape_leaves_GPa": 0.4, "anions'_mean_tetragonal_shift_along_a_b_c_A": [0.02, 0.03, 0.24], "vacancies'_and_guest_anions'_sites": [{"what": "C", "bonded_sites": ["Hf", "Hf", "Hf", "Hf"], "nearest_vacancy_A": 2.6}, {"what": "anion vacancy", "bonded_sites": ["Hf", "Hf", "Hf", "Hf"], "nearest_vacancy_A": 3.2}, {"what": "anion vacancy", "bonded_sites": ["Hf", "Hf", "Hf", "Hf"], "nearest_vacancy_A": 3.2}, {"what": "C", "bonded_sites": ["Hf", "Hf", "Hf", "Hf"], "nearest_vacancy_A": 2.6}], "effective_polar_frequency_per_cm": 222, "ions'_part_of_the_permittivity_33": {"linear": 16.8, "between fields of ±1 MV/cm": 16.9}}}, "monoclinic (P2₁/c)": {"mean_static_permittivity": {"r²SCAN+rVV10": 17.2, "r²SCAN": 17.6, "PBEsol": 18.1, "LDA": 17.3, "HSE06": 16.9}, "static_permittivity's_principal_values": {"r²SCAN+rVV10": [14.9, 18.0, 18.5], "r²SCAN": [15.3, 18.5, 18.9], "PBEsol": [15.8, 19.0, 19.6], "LDA": [15.0, 18.2, 18.8], "HSE06": [15.0, 17.7, 18.1]}, "mean_optical_permittivity": {"r²SCAN+rVV10": 4.76, "r²SCAN": 4.73, "PBEsol": 5.17, "LDA": 5.21, "HSE06": 4.43}, "Hill_bulk_and_shear_moduli_GPa": {"r²SCAN+rVV10": [218, 101]}, "gap_eV": {"r²SCAN+rVV10": 2.77, "r²SCAN": 2.87, "PBEsol": 2.5, "LDA": 2.39, "HSE06": 3.7}, "lattice_constants_A": {"r²SCAN+rVV10": [5.302, 5.12, 5.175], "r²SCAN": [5.32, 5.137, 5.182], "PBEsol": [5.3, 5.121, 5.174], "LDA": [5.252, 5.077, 5.134], "HSE06": [5.321, 5.147, 5.18]}, "what_explains_them_in_r²SCAN+rVV10": {"angles_deg": [90.0, 90.0, 99.8], "volume_per_cation_site_A3": 34.61, "density_g_per_cm3": 10.04, "by_element": {"Hf": {"coordination": 6.5, "bond_A": 2.127, "bader_charge_e": 2.68, "mean_born_charge_e": 5.03, "shift_against_O_pm_per_MV_per_cm": 0.5}, "C": {"coordination": 3.9, "bond_A": 2.116, "bader_charge_e": -1.93, "mean_born_charge_e": -3.24, "shift_against_O_pm_per_MV_per_cm": 0.07}, "O": {"coordination": 3.4, "bond_A": 2.128, "bader_charge_e": -1.36, "mean_born_charge_e": -2.57}}, "largest_shear_stress_that_the_held_shape_leaves_GPa": 0.3, "vacancies'_and_guest_anions'_sites": [{"what": "C", "bonded_sites": ["Hf", "Hf", "Hf", "Hf"], "nearest_vacancy_A": 3.0}, {"what": "C", "bonded_sites": ["Hf", "Hf", "Hf", "Hf"], "nearest_vacancy_A": 2.5}, {"what": "anion vacancy", "bonded_sites": ["Hf", "Hf", "Hf"], "nearest_vacancy_A": 5.3}, {"what": "anion vacancy", "bonded_sites": ["Hf", "Hf", "Hf"], "nearest_vacancy_A": 5.3}], "effective_polar_frequency_per_cm": 350, "ions'_part_of_the_permittivity_33": {"linear": 13.2, "between fields of ±1 MV/cm": 13.2}}}}, "changes": {"from": "HfO2, stress-free", "the polar phase's mean static permittivity": {"r²SCAN+rVV10": 1.6, "r²SCAN": 1.6, "PBEsol": 1.7, "LDA": 1.8, "HSE06": 1.5, "methods_agree_on_the_sign": "yes"}, "the polar phase's e33, in C/m²": {"r²SCAN+rVV10": 0.12, "r²SCAN": 0.14, "PBEsol": 0.09, "LDA": 0.04, "HSE06": 0.16, "methods_agree_on_the_sign": "yes"}, "the polar phase's d33 with its plane clamped, in pm/V": {"r²SCAN+rVV10": 0.23, "r²SCAN": 0.33, "PBEsol": 0.14, "LDA": 0.02, "HSE06": 0.36, "methods_agree_on_the_sign": "too close to tell"}, "the tetragonal phase's mean static permittivity": {"r²SCAN+rVV10": -41.9, "r²SCAN": -83.5, "PBEsol": -41.2, "LDA": -0.8, "HSE06": -40.4, "methods_agree_on_the_sign": "yes"}, "the monoclinic phase's mean static permittivity": {"r²SCAN+rVV10": -0.1, "r²SCAN": 0.0, "PBEsol": -0.1, "LDA": -0.2, "HSE06": -0.1, "methods_agree_on_the_sign": "too close to tell"}}, "r²SCAN+rVV10_structure_of_the_polar_phase": {"cell_A": [[10.45, 0.0, 0.0], [0.0, 9.975, 0.0], [0.0, 0.0, 10.151]], "fractional_positions": {"Hf": "0.9825 0.9922 0.0042; 0.9828 0.9964 0.4949; 0.0164 0.7591 0.7480; 0.0162 0.7602 0.2508; 0.9857 0.4934 0.0019; 0.9845 0.4823 0.5013; 0.0011 0.2448 0.7790; 0.0142 0.2600 0.2509; 0.7709 0.9906 0.7561; 0.7651 0.9892 0.2480; 0.7331 0.7567 0.9975; 0.7345 0.7593 0.5009; 0.7737 0.4801 0.7430; 0.7678 0.4945 0.2468; 0.7345 0.2565 0.0007; 0.7277 0.2670 0.4940; 0.4827 0.9904 0.9995; 0.4826 0.9905 0.5012; 0.5191 0.7573 0.7501; 0.5170 0.7607 0.2497; 0.4849 0.4915 0.9957; 0.4839 0.4964 0.4987; 0.5184 0.2598 0.7489; 0.5177 0.2596 0.2457; 0.2657 0.9905 0.7515; 0.2662 0.9908 0.2518; 0.2330 0.7602 0.9991; 0.2316 0.7597 0.5005; 0.2626 0.4879 0.7473; 0.2668 0.4956 0.2466; 0.2345 0.2610 0.9995; 0.2435 0.2665 0.4940", "O": "0.8685 0.8600 0.8758; 0.8801 0.8669 0.6237; 0.8669 0.8593 0.3785; 0.8801 0.8496 0.1256; 0.9335 0.5924 0.8218; 0.8200 0.5897 0.5704; 0.9342 0.5921 0.3190; 0.8169 0.5894 0.0681; 0.8689 0.3569 0.8844; 0.8670 0.3588 0.3672; 0.8835 0.3547 0.1248; 0.9360 0.0825 0.3026; 0.8126 0.0845 0.0664; 0.6183 0.8962 0.8747; 0.6366 0.9003 0.6249; 0.6158 0.8976 0.3761; 0.6309 0.8947 0.1235; 0.6841 0.6582 0.8166; 0.5645 0.6674 0.5656; 0.6850 0.6640 0.3195; 0.5662 0.6604 0.0680; 0.6183 0.3927 0.8728; 0.6267 0.4044 0.6208; 0.6166 0.3983 0.3711; 0.6336 0.3959 0.1225; 0.6885 0.1615 0.8170; 0.5743 0.1568 0.5714; 0.6844 0.1606 0.3134; 0.5649 0.1606 0.0672; 0.3683 0.8546 0.8756; 0.3821 0.8556 0.6255; 0.3676 0.8559 0.3760; 0.3821 0.8552 0.1258; 0.4327 0.5881 0.8149; 0.3137 0.5872 0.5655; 0.4348 0.5913 0.3160; 0.3164 0.5898 0.0654; 0.3668 0.3533 0.8712; 0.3869 0.3548 0.6216; 0.3691 0.3582 0.3713; 0.3839 0.3562 0.1221; 0.4339 0.0903 0.8185; 0.3092 0.0926 0.5707; 0.4315 0.0941 0.3237; 0.3159 0.0913 0.0720; 0.1158 0.8949 0.8749; 0.1306 0.9023 0.6225; 0.1187 0.8950 0.3751; 0.1339 0.8974 0.1255; 0.1843 0.6624 0.8160; 0.0670 0.6586 0.5722; 0.1854 0.6630 0.3187; 0.0681 0.6621 0.0713; 0.1194 0.3996 0.8773; 0.1359 0.3767 0.6232; 0.1206 0.3970 0.3736; 0.1340 0.3949 0.1266; 0.1792 0.1563 0.8201; 0.1776 0.1561 0.3296; 0.0642 0.1659 0.0639", "C": "0.8823 0.3209 0.6223; 0.9203 0.1810 0.5834"}}, "notes_on_the_results": {"doubts": ["In every method the tetragonal cell has distorted with the cell's own period, and only 50 to 54% of the Hf and Zr that could have eight bonds keep them. That can halve its permittivity."]}, "run_times": ["one phase's search with PET-MAD, and its r²SCAN+rVV10 relaxations in our DFT code, 6 runs (94 atoms): 1,020 to 6,652 s each on 8 vCPUs (AMD EPYC, Intel Xeon).", "r²SCAN+rVV10 relaxations and responses to fields and strains, for 3 phases, in our DFT code (94 atoms): 5,279 s on 16 vCPUs (AMD EPYC).", "the phases relaxed again in r²SCAN, in our DFT code, with steps from PET-MAD (94 atoms): 262 s on 8 vCPUs (Intel Xeon).", "r²SCAN relaxations and responses to fields and strains, for 3 phases, in our DFT code (94 atoms): 4,362 s on 16 vCPUs (Intel Xeon).", "the phases relaxed again in PBEsol, in our DFT code, with steps from PET-MAD (94 atoms): 412 s on 8 vCPUs (Intel Xeon).", "PBEsol relaxations and responses to fields and strains, for 3 phases, in our DFT code (94 atoms): 2,115 s on 16 vCPUs (Intel Xeon).", "the phases relaxed again in LDA, in our DFT code, with steps from PET-MAD (94 atoms): 277 s on 8 vCPUs (AMD EPYC).", "LDA relaxations and responses to fields and strains, for 3 phases, in our DFT code (94 atoms): 5,364 s on 16 vCPUs (Intel Xeon).", "HSE06 relaxations and responses to fields and strains, for 3 phases, in our DFT code (94 atoms): 580 s on one H100."]}